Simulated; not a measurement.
{"formula": "CaYRhPt", "space_group": "F-43m", "property": "Bader charges", "method": {"name": "r²SCAN, with Bader's analysis of the density", "program": "our DFT code", "known_error": "In our tests on over 100 crystals, our DFT code's and VASP's mean charges of an element differed by 0.01 e in the median, and by about 0.3 e at most, in perchlorates, where our DFT code's match a calculation with all the electrons."}, "notes": ["A Bader charge is not an oxidation state: in a salt it's usually smaller, and in an alloy it also counts how the atoms share the space.", "Our own script averages the atoms' charges, and gives any maximum of the density on a bond between two like atoms of a non-metal or metalloid to those atoms.", "Electrons between the atoms, as in an electride, count as an atom's unless the density has a maximum there.", "The values leave out spin–orbit coupling."], "values": {"mean_charges_e": {"Ca": 1.31, "Y": 1.69, "Rh": -1.3, "Pt": -1.7}, "mean_basin_volumes_Å3": {"Ca": 12.1, "Y": 14.7, "Rh": 25.4, "Pt": 28.5}}, "structure": {"cell": {"a": 6.861}, "sites": [["Ca", "4a", 0, 0, 0], ["Y", "4b", 0.5, 0.5, 0.5], ["Rh", "4c", 0.25, 0.25, 0.25], ["Pt", "4d", 0.75, 0.75, 0.75]], "relaxed_in": "r²SCAN", "starting_structure": "a calculated one from the Alexandria database"}, "ground_state": {"method": "r²SCAN", "program": "our DFT code", "energy_above_hull_meV_per_atom": 82, "magnetic_order": "none"}, "run_times": {"this_property": ["Our DFT code, r²SCAN single point with Bader charges (4 atoms, 14×14×14 k-mesh): 20 s on 4 vCPUs (Intel Xeon)."]}}